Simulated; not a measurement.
{"formula": "CrPt3", "space_group": "Pm-3m", "property": "relaxed structure and ground state", "method": {"name": "rev-vdW-DF2", "program": "VASP 6.6.1", "in_general": "The crystal is relaxed with density functional theory in VASP, a plane-wave PAW code, using rev-vdW-DF2, a nonlocal van der Waals functional, with spin. DFT starts from a learned potential's guess (PET-MAD or PET-OMat) where that lies near the starting structure, and from the starting structure too where the guess goes far. A few collinear magnetic orders are tried wherever a moment survives, and the relaxation keeps the starting symmetry unless such an order lowers it. All this is at 0 K, for perfectly ordered crystals, without zero-point energy, spin–orbit coupling or a Hubbard U. VASP gives the energies, forces and stresses, and our own optimiser moves the atoms and the cell, with the stress corrected for the finite cutoff.", "caveats": ["This functional's exchange is a GGA's, which makes a magnetic insulator's gap far too narrow, or closes it. In our test rev-vdW-DF2 gave NiCl₂ 1.0 eV, where HSE06 gave 4.2."]}, "notes": ["This functional's exchange is a GGA's, which makes a magnetic insulator's gap far too narrow, or closes it. In our test rev-vdW-DF2 gave NiCl₂ 1.0 eV, where HSE06 gave 4.2."], "values": {"volume_Å3_per_atom": 14.75, "density_g_per_cm3": 17.93, "formation_energy_eV_per_atom": -0.238, "band_gap_eV": 0.0, "magnetic_order": "ferromagnetic", "net_spin_moment_μB_per_formula_unit": 2.69, "largest_atomic_spin_moment_μB": 2.7}, "structure": {"cell": {"a": 3.893}, "sites": [["Cr", "1a", 0, 0, 0], ["Pt", "3c", 0, 0.5, 0.5]], "relaxed_in": "rev-vdW-DF2", "starting_structure": "a measured one from the Crystallography Open Database", "before_relaxation": {"space_group": "Pm-3m", "cell": {"a": 3.873}, "sites": [["Cr", "1a", 0, 0, 0], ["Pt", "3c", 0, 0.5, 0.5]]}}, "measured": ["Measured at an unlisted temperature: a = 3.873 Å (Bronger and Klemm, Zeitschrift für anorganische und allgemeine Chemie 319, 58, 1962; COD 1524103). The relaxed volume is 1.6% larger."], "notes_on_the_results": {"notes": ["Relaxed CrPt₃: space group Pm-3m, 4 atoms in the primitive cell, 14.75 Å³ per atom, 17.93 g/cm³", "Neighbours: Cr has 12 Pt at 2.75 Å [cuboctahedron]. Pt has 4 Cr at 2.75 Å and 8 Pt at 2.75 Å [cuboctahedron]. The shortest Cr–Cr distance is 3.89 Å.", "Formation energy: −0.238 eV per atom, from antiferromagnetic bcc Cr (space group Im-3m) and fcc Pt (space group Fm-3m).", "Magnetism: ferromagnetic, with a net moment of 2.69 μB per formula unit (μ₀M = 0.531 T). The moments within atomic spheres, whose radii are about 0.4 of each atom's shortest bond and so grow with it, are Cr 2.70, Pt −0.04 μB.", "This is the lowest state found from six collinear starts. On the structure relaxed from parallel spins, rougher runs with fewer k-points give the states these energies in meV per Cr, by the share of Cr–Cr pairs that are opposed: parallel, 0; 1/6 at 3.89 Å, +36; all at 3.89 Å, +73; 1/3 at 3.89 Å, +145. With each relaxed and with the full k-points, the best other state lies 27 meV per Cr higher. The list leaves out further states, from +166 up.", "Band gap (rev-vdW-DF2): none, so it is a metal. The density of states at the Fermi level, averaged over about 0.1 eV, is 1.30 per eV per atom. Its spin polarisation is 56%, in favour of the majority spin."]}, "run_times": {"this_calculation": ["VASP, rev-vdW-DF2 single point, 9 runs: from 14 s (4 atoms, 5×5×5 k-mesh, spin-polarised, light settings) to 94 s (8 atoms, 7×7×7 k-mesh, spin-polarised) on 16 vCPUs, summing to 7.8 min.", "VASP, rev-vdW-DF2 single point, 2 runs (16 atoms, spin-polarised): 4.2 min (128 k-points, light settings) and 10 min (512 k-points) on 32 vCPUs.", "The learned potential PET-OMat, finite-difference Hessian to precondition DFT's relaxation, 4 runs: from 7 s to 8 s (both of those: 4 atoms) on 4 vCPUs (Intel Xeon), summing to 29 s.", "VASP, rev-vdW-DF2 relaxation, 3 runs (spin-polarised, 3 steps): from 3.9 min (8 atoms, 7×7×7 k-mesh) to 4.8 min (4 atoms, 500 k-points) on 16 vCPUs, summing to 13 min.", "VASP, rev-vdW-DF2 relaxation (16 atoms, 98 k-points, spin-polarised, 4 steps): 12 min on 32 vCPUs (Intel Xeon).", "VASP, rev-vdW-DF2 single point with band energies (4 atoms, 2,048 k-points, bands at 85 k-points, spin-polarised): 1.7 min on 16 vCPUs (AMD EPYC).", "Together these used 20 vCPU-hours."]}}